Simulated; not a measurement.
{"formula": "BaThV2O8", "space_group": "P-3m1", "property": "Bader charges", "method": {"name": "r²SCAN, with Bader's analysis of the density", "program": "our DFT code", "known_error": "In our tests on over 100 crystals, our DFT code's and VASP's mean charges of an element differed by 0.01 e in the median, and by about 0.3 e at most, in perchlorates, where our DFT code's match a calculation with all the electrons."}, "notes": ["Sites are numbered by element in the order of the structure's list, and are given only where an element's atoms differ by 0.05 e or more.", "A Bader charge is not an oxidation state: in a salt it's usually smaller, and in an alloy it also counts how the atoms share the space.", "Our own script averages the atoms' charges, and gives any maximum of the density on a bond between two like atoms of a non-metal or metalloid to those atoms.", "The values leave out spin–orbit coupling.", "The remaining notes are on the crystal's structure and ground state.", "In our tests on thirteen oxides of pentavalent V, the gap in r²SCAN was from 13% narrower than the measured one to 30% wider, and more often wider."], "caution": "The crystal's structure or ground state is in some doubt; see the notes after the results.", "values": {"mean_charges_e": {"Ba": 1.69, "Th": 2.86, "V": 2.26, "O": -1.13}, "charges_of_unlike_sites_e": {"O1": -0.98, "O2": -1.19}, "mean_basin_volumes_Å3": {"Ba": 25.4, "Th": 19.4, "V": 7.7, "O": 18.7}}, "structure": {"cell": {"a": 5.767, "c": 7.666}, "sites": [["Ba", "1a", 0, 0, 0], ["Th", "1b", 0, 0, 0.5], ["V", "2d", "1/3", "2/3", 0.2241], ["O", "2d", "1/3", "2/3", 0.0104], ["O", "6i", 0.1692, 0.8308, 0.2973]], "relaxed_in": "r²SCAN", "starting_structure": "a calculated one from the Alexandria database"}, "ground_state": {"method": "r²SCAN", "program": "our DFT code", "energy_above_hull_meV_per_atom": 56, "magnetic_order": "none"}, "notes_on_the_results": {"notes": ["The basins leave out 5% of the cell, where the density is under 0.001 electrons per bohr³.", "The remaining notes are on the crystal's structure and ground state.", "The crystal lies 56 meV per atom above another structure of this formula, one built by analogy with a form of BaThP₂O₈, in space group C2/c."]}, "run_times": {"this_property": ["Our DFT code, r²SCAN single point with Bader charges (12 atoms, 240 k-points): 25 s on 4 vCPUs (Intel Xeon)."]}}